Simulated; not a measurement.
{"formula": "Ba3P3O10Cl", "space_group": "Pca2_1", "property": "relaxed structure and ground state", "method": {"name": "r²SCAN0", "program": "dft", "in_general": "The crystal is relaxed with density functional theory in a plane-wave PAW code, using r²SCAN0, a hybrid of r²SCAN with a quarter of exact exchange, with spin. DFT starts from a learned potential's guess (PET-MAD or PET-OMat) where that lies near the starting structure, and from the starting structure too where the guess goes far. A few collinear magnetic orders are tried wherever a moment survives, and the relaxation keeps the starting symmetry unless such an order lowers it. All this is at 0 K, for perfectly ordered crystals, without zero-point energy, spin–orbit coupling, a Hubbard U or long-range dispersion forces. Here r²SCAN relaxes each crystal first and searches its magnetic orders. r²SCAN0 then relaxes it again on a coarser k-mesh, and its energy is corrected to the usual mesh by the change that r²SCAN shows between the two. In HSE06, where we tested it, that leaves an error of about 2 meV per atom in an insulator, and up to 20 in a metal. Where both functionals give a crystal no moments and a gap of over 0.15 eV, and r²SCAN shows that the coarser mesh displaces its structure, that is corrected in the same way."}, "structure": {"cell": {"a": 14.212, "b": 5.591, "c": 14.133}, "sites": [["Ba", "4a", 0.0585, 0.0129, 0], ["Ba", "4a", 0.184, 0.5016, 0.4263], ["Ba", "4a", 0.2024, 0.9981, 0.7125], ["P", "4a", 0.0327, 0.4992, 0.6534], ["P", "4a", 0.0832, 0.5126, 0.8602], ["P", "4a", 0.1785, 0.4907, 0.1307], ["O", "4a", 0.0084, 0.5148, 0.9353], ["O", "4a", 0.0255, 0.5347, 0.7631], ["O", "4a", 0.0487, 0.2428, 0.6305], ["O", "4a", 0.0686, 0.4129, 0.1253], ["O", "4a", 0.0981, 0.6769, 0.6102], ["O", "4a", 0.1383, 0.2819, 0.858], ["O", "4a", 0.1463, 0.7301, 0.8649], ["O", "4a", 0.1864, 0.7336, 0.0854], ["O", "4a", 0.2093, 0.4862, 0.2319], ["O", "4a", 0.2213, 0.2913, 0.0723], ["Cl", "4a", 0.12, 0.9983, 0.3595]], "relaxed_in": "r²SCAN0", "starting_structure": "a measured one from the Crystallography Open Database", "before_relaxation": {"space_group": "Pca2_1", "cell": {"a": 14.277, "b": 5.597, "c": 14.159}, "sites": [["Ba", "4a", 0.0577, 0.0127, 0], ["Ba", "4a", 0.1829, 0.4991, 0.4269], ["Ba", "4a", 0.2027, 0.9973, 0.7132], ["P", "4a", 0.0349, 0.5034, 0.6515], ["P", "4a", 0.0852, 0.5137, 0.8594], ["P", "4a", 0.1774, 0.4913, 0.1316], ["O", "4a", 0.0082, 0.5182, 0.9326], ["O", "4a", 0.0298, 0.5447, 0.7604], ["O", "4a", 0.0508, 0.2467, 0.6299], ["O", "4a", 0.0676, 0.4099, 0.1254], ["O", "4a", 0.098, 0.6797, 0.605], ["O", "4a", 0.1385, 0.2804, 0.8571], ["O", "4a", 0.1481, 0.7301, 0.8671], ["O", "4a", 0.1841, 0.7352, 0.0879], ["O", "4a", 0.208, 0.4827, 0.2329], ["O", "4a", 0.2205, 0.2921, 0.0728], ["Cl", "4a", 0.1205, 0.9963, 0.3612]]}}, "values": {"volume_Å3_per_atom": 16.51, "density_g_per_cm3": 4.14, "formation_energy_eV_per_atom": -3.015, "band_gap_eV": 8.18, "least_direct_gap_eV": 8.18, "magnetic_order": "none"}, "measured": ["Measured at an unlisted temperature: a = 14.277 Å, b = 5.597 Å and c = 14.159 Å (Yu et al., Journal of the American Chemical Society, 2013; COD 4120694). The relaxed volume is 0.7% smaller. In the measured cell, the relaxed fractional coordinates put every atom within 0.09 Å of its measured place."], "notes_on_the_results": {"notes": ["Relaxed Ba₃P₃O₁₀Cl: space group Pca2_1, 68 atoms in the primitive cell, 16.51 Å³ per atom, 4.14 g/cm³", "Neighbours: Ba1 has 9 O at 2.68 to 3.22 Å and 1 Cl at 3.22 Å [1 more O at 3.80 Å]. Ba2 has 7 O at 2.73 to 3.18 Å and 2 Cl at 3.07 and 3.10 Å [2 more O at 3.76 to 3.77 Å]. Ba3 has 8 O at 2.74 to 3.14 Å and 1 Cl at 3.27 Å [1 more O at 3.68 Å]. P1, P2 and P3 have 4 O at 1.49 to 1.62 Å. O1, O5, O6, O9 and O10 have 1 P at 1.49 to 1.51 Å and 3 Ba at 2.73 to 3.22 Å. O2 has 2 P at 1.57 and 1.60 Å (144° apart). O3 has 1 P at 1.49 Å and 2 Ba at 2.79 and 2.83 Å. O4 has 2 P at 1.57 and 1.62 Å (142° apart) and 1 Ba at 2.86 Å. O7 has 1 P at 1.51 Å and 3 Ba (1 at 2.74, 1 at 2.77 and 1 at 2.86 Å). O8 has 1 P at 1.51 Å and 3 Ba (1 at 2.68, 1 at 2.81 and 1 at 3.18 Å). Cl has 4 Ba at 3.07 to 3.27 Å. The shortest Ba–P distance is 3.43 Å.", "Formation energy: −3.015 eV per atom, from bcc Ba (space group Im-3m), black P (space group Cmce; measured enthalpies usually start from red P or else from white P, which lies higher), O₂ molecules and Cl₂ molecules.", "Magnetism: no moments.", "r²SCAN had relaxed the crystal to 16.71 Å³ per atom.", "Band gap (r²SCAN0): 8.18 eV, direct, at Γ. On this structure r²SCAN's gap is 6.09 eV, and direct."]}, "run_times": {"this_calculation": ["The learned potential PET-MAD, first guess at the structure, which DFT may not use (68 atoms): 23 s on 4 vCPUs (Intel Xeon).", "r²SCAN single point, 3 runs (68 atoms): from 42 s (8 k-points, spin-polarised) to 95 s (32 k-points) on 16 vCPUs, summing to 3.8 min.", "r²SCAN single point (68 atoms, 4 k-points): 75 s on 4 vCPUs (Intel Xeon).", "r²SCAN relaxation (68 atoms, 8 k-points, 6 steps): 92 s on 16 vCPUs (Intel Xeon).", "r²SCAN0 relaxation (68 atoms, 4 k-points, 7 steps): 3.3 min on 32 vCPUs (Intel Xeon).", "r²SCAN single point with band energies, 2 runs (68 atoms, 8 k-points): 57 s (bands at 4 k-points) and 1.9 min (bands at 19 k-points) on 16 vCPUs (Intel Xeon).", "r²SCAN0 single point (68 atoms, 4 k-points): 61 s on 32 vCPUs (Intel Xeon).", "Together these used 4.6 vCPU-hours."]}}